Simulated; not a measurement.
{"formula": "BiAs3Se6", "space_group": "P2_1/m", "property": "electronic permittivity and Born charges", "method": {"name": "HSE06 perturbation theory, with the ions held, on the structure from r²SCAN+rVV10", "program": "dft", "known_error": "In our tests of HSE06 on 19 crystals without moments, the electronic permittivity was typically 2% from the measured one, and at worst 35% too low."}, "notes": ["The structure's stability wasn't tested in HSE06.", "The values leave out spin–orbit coupling.", "The remaining notes are on the crystal's structure and ground state.", "With spin–orbit coupling a gap in r²SCAN+rVV10 is usually too narrow, so it needn't be nearer the real one than the gap without."], "caution": "Some of these results are doubtful; see the notes after them.", "values": {"electronic_permittivity": null, "refractive_index": null, "principal_refractive_indices": null, "birefringence": null, "reflectance_below_the_gap": null, "electronic_polarisability_Å3_per_formula_unit": null, "electronic_permittivity_tensor": null, "born_charges_e": null}, "structure": {"cell": {"a": 11.719, "b": 3.839, "c": 12.047, "beta": 108.46}, "sites": [["Bi", "2e", 0.1729, 0.25, 0.5016], ["As", "2e", 0.3637, 0.25, 0.9472], ["As", "2e", 0.5997, 0.25, 0.6326], ["As", "2e", 0.9162, 0.25, 0.1572], ["Se", "2e", 0.1398, 0.25, 0.9868], ["Se", "2e", 0.2478, 0.25, 0.2969], ["Se", "2e", 0.5604, 0.25, 0.8958], ["Se", "2e", 0.6031, 0.25, 0.4345], ["Se", "2e", 0.7398, 0.25, 0.2204], ["Se", "2e", 0.9836, 0.25, 0.6299]], "relaxed_in": "r²SCAN+rVV10", "starting_structure": "a calculated one from the Alexandria database"}, "ground_state": {"method": "r²SCAN+rVV10", "program": "dft", "energy_above_hull_meV_per_atom": 34, "magnetic_order": "none"}, "notes_on_the_results": {"notes": ["Those differ slightly, which adds to the error of any difference between the runs, and can by itself fail a check.", "The numbers that follow are only as calculated, and are too unsure to count as results. The response to a field didn't converge with the k-points of our usual mesh, and no finer one was run.", "Electronic permittivity ε∞, with the ions held: 16.69 along b, and from 8.96 to 14.74 in the plane of a and c, with a mean of 13.46. Well below the gap and above the vibrations, the mean gives a refractive index of 3.669, and the birefringence is 1.092.", "Born charges in e, as means over directions, with their range over an element's sites: Bi +5.91, As +3.02 to +4.98, Se −3.79 to −2.16.", "Where the gap without exact exchange is narrow or closed, as it is here, HSE06's electronic permittivity can be far off.", "The remaining notes are on the crystal's structure and ground state.", "The ground state's band edges weren't searched for again with spin–orbit coupling, so its gap with that may be too wide.", "Spin–orbit coupling narrows the gap in r²SCAN+rVV10 little, if at all. In our tests on such compounds of Pb, Bi or Po, that gap was typically 20 to 30% narrower than HSE06's, which may itself be too wide."]}, "run_times": {"this_property": ["HSE06 single point (20 atoms, 18 k-points): 38 s on 16 vCPUs (AMD EPYC).", "HSE06 DFPT permittivity and Born charges with their ground state (20 atoms, 18 k-points): 40 min on 32 vCPUs (AMD EPYC).", "r²SCAN DFPT permittivity and Born charges with their ground state (20 atoms, 18 k-points): 4.2 min on 16 vCPUs (AMD EPYC).", "r²SCAN DFPT permittivity and Born charges with their ground state (20 atoms, 48 k-points, 144-point k-mesh for the density and further k-points of its own for the field's response): 8.1 min on 16 vCPUs (AMD EPYC).", "Together these used 25 vCPU-hours."]}}